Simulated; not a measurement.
{"film": "hydrogenated amorphous silicon carbonitride (SiCN:H) with 39% H", "guest": "Ni", "method": "Plane-wave PAW DFT in our DFT code, at Γ, in fixed periodic cells with one added atom of the guest. Many starts were proposed by a learned potential, and r²SCAN found every structure here, with a cutoff of 330 eV, coarse grids and a held total spin. Energies are single points at those structures, with a free spin and the program's search for lower electronic states, in r²SCAN, r²SCAN+rVV10 and PBEsol at 570 eV, and in HSE06 and DD-PBE0 at 510 eV. (The cutoffs are smooth, and the program's warnings quote their upper ends, 10% higher.) Another method may prefer another site, spin or path than r²SCAN's. DD-PBE0 is PBE0 with 1/ε∞ of exact exchange, here 0.3. A full shell with a wide gap was tested for a magnetic state only in r²SCAN. There is no spin–orbit coupling, and no thermal or zero-point term. A cell's highest filled and lowest empty Kohn–Sham levels are given where they lie at the guest, shifted for its images, which can put them outside the gap.", "cells": "The film is modelled by 5 periodic cells, with no surface, which were chosen from 12 for a low energy and a wide gap. Each was built from chosen groups, with no dangling bond, by Wooten, Winer and Weaire's bond switching on our own rough springs, at a chosen 1.9 g/cm³, so its chemistry is assumed, and a deposited film has more defects. The learned potential PET-MAD-S 1.6 then relaxed each, with or without a brief anneal, and kept whichever of 50 or more local disturbances lowered it, and r²SCAN+rVV10 relaxed it to zero stress. This record uses 4 of them.", "check_against_measurements": "We found no measured energy of solution or charge level to check these against. Ten ions' bonds in silica, two silicate glasses and As₂Se₃ were a mean of 3.7% from those in X-ray absorption, and mostly too long, which missed our mark of 3%. The measured ions have compensating charges nearby, which these lack, and six are in a glass of another composition.", "known_errors": "Cells scatter by a median 0.14 eV, and in 10 trials another seed's first search moved the stablest energy by a mean of 0.15 eV (each about 6% of a typical one), and at worst by 0.65 eV. In cells four times as large, 9 energies at charge +1 moved by a mean of 0.02 eV (about 1%), 16 at +2 by 0.10 eV (2%), and 10 at higher charges by 0.25 eV (5%), and at worst by 0.53 eV. About a tenth of charged sites have a potential that is centred away from the guest, and can be further off. VASP's r²SCAN, at the same structures, differed from 21 energies of solution by a mean of 0.04 eV (1.5%). A search twice as hard found a site over 0.1 eV lower for 16 of 81 charges, and ended that much higher for 3. Real films have rarer and deeper sites, and other defects, than a few small cells do, and their density may differ.", "film_alone": {"atoms_in_a_cell": {"Si": 36, "N": 22, "C": 28, "H": 54}, "density_g_per_cm3": 1.89, "r²SCAN_permittivity_at_Γ_as_a_median_of_three_cells": {"static": 4.92, "optical": 3.31}, "gap_at_Γ_eV": {"r²SCAN": 4.04, "r²SCAN+rVV10": 3.95, "PBEsol": 3.52, "HSE06": 4.76, "DD-PBE0": 5.89}}, "definitions": "An energy of solution is that of moving one atom from its own crystal (ferromagnetic fcc Ni, relaxed in each semilocal method on a dense mesh), or from the vacuum, to the lowest site found in a cell. Any electrons go to or from the middle of that method's gap. A real contact sets another Fermi level, and each eV higher adds the charge × 1 eV, so a negative energy needn't mean that the metal dissolves. A charge is the whole cell's, and needn't be the guest's oxidation state. Its images are corrected by Kumagai and Oba's scheme. Charges from −1 to +3 were tried. A learned potential relaxed over 100 starts in a cell, in its voids and its bonds, and at each charge r²SCAN relaxed the lowest few and some others. The guest replaces no atom, so a slow reaction with the film could end lower. A charge has values only if r²SCAN leaves no loose electron, hole or spin in the film in at least half of the cells, though the film's own bonds may take up or give a pair of electrons. A level under 0 or over the gap lies in a band. Two of the film's atoms count as bonded up to 0.33 Å over their covalent radii's sum, unless both are Si, Ge, B or P and they share two or more N, O or C neighbours. A bond is listed as broken or made only if their distance also changes by over 0.5 Å, and a metal's contacts with metals, Si or Ge aren't listed.", "stablest_charge_at_mid-gap": {"r²SCAN": "0", "r²SCAN+rVV10": "0", "PBEsol": "0", "HSE06": "0", "DD-PBE0": "0"}, "its_mean_energy_of_solution_eV": {"from_its_crystal": {"r²SCAN": 1.31, "r²SCAN+rVV10": 1.31, "PBEsol": 1.24}, "from_the_free_atom": {"r²SCAN": -3.28, "r²SCAN+rVV10": -3.54, "PBEsol": -4.22, "HSE06": -2.32, "DD-PBE0": -2.06}}, "references'_moments_μB": {"the_free_atom": 2.0, "an_atom_of_its_crystal": {"r²SCAN": 0.7, "r²SCAN+rVV10": 0.7, "PBEsol": 0.6}}, "mean_charge_levels_over_the_valence_edge_eV": {"r²SCAN": {"+3/+2": -1.1, "+2/+1": 0.22, "+1/0": 1.01, "0/−1": 2.76}, "r²SCAN+rVV10": {"+3/+2": -1.09, "+2/+1": 0.23, "+1/0": 1.03, "0/−1": 2.75}, "PBEsol": {"+3/+2": -1.16, "+2/+1": 0.0, "+1/0": 0.69, "0/−1": 2.76}, "HSE06": {"+3/+2": -0.77, "+2/+1": 0.71, "+1/0": 1.91, "0/−1": 3.28}, "DD-PBE0": {"+3/+2": -0.38, "+2/+1": 1.33, "+1/0": 2.65, "0/−1": 3.81}}, "methods_agree_on": {"the_stablest_charge": true, "the_sign_from_its_crystal": true, "the_sign_from_the_free_atom": true}, "by_charge": {"−1": {"mean_from_its_crystal_eV": {"r²SCAN": 2.05, "r²SCAN+rVV10": 2.08, "PBEsol": 2.23}, "mean_from_the_free_atom_eV": {"r²SCAN": -2.54, "r²SCAN+rVV10": -2.76, "PBEsol": -3.22, "HSE06": -1.42, "DD-PBE0": -1.19}, "r²SCAN_lowest_sites": {"cell 1": {"from_its_crystal_eV": 2.1, "charge_correction_in_that_eV": 0.3, "film's_bonds_changed": {"broken": {"Si–C": 2}}, "neighbours_Å": "C 1.94, C 1.97, Si 2.17, Si 2.21", "guest's_Bader_charge_e": -0.1, "cell's_moment_μB": 1.0, "guest's_Hirshfeld_moment_μB": 0.48, "highest_filled_level": {"over_the_film's_valence_edge_eV": 2.42, "share_on_the_guest": 0.33}, "lowest_empty_level": {"over_the_film's_valence_edge_eV": 3.45, "share_on_the_guest": 0.41}, "atoms_within_3.6_Å_of_the_guest_xyz": "C -1.21 0.25 -1.50; C 1.56 0.56 1.07; Si -0.39 1.82 -1.11; Si -1.73 0.19 1.36; H 1.53 1.65 0.93; H -2.24 0.08 -1.23; H 0.81 -1.84 -1.70; Si 0.80 0.40 2.70; N -0.75 1.20 2.53; Si 3.03 0.09 0.12; Si -0.73 -0.53 -3.06; C 0.88 -1.45 -2.72; H 0.58 -1.04 3.00; C -0.84 3.32 -0.04; H -0.04 3.35 0.71; H 2.59 -2.35 -0.03; C 0.75 2.48 -2.44; C 3.08 0.69 -1.64"}, "cell 2": {"from_its_crystal_eV": 2.21, "charge_correction_in_that_eV": 0.28, "film's_bonds_changed": {"broken": {"Si–C": 1, "N–H": 1}, "made": {"Si–N": 1}}, "neighbours_Å": "H 1.50, H 1.53, N 2.05", "guest's_Bader_charge_e": 0.25, "cell's_moment_μB": 1.0, "guest's_Hirshfeld_moment_μB": 0.76, "highest_filled_level": {"over_the_film's_valence_edge_eV": 1.63, "share_on_the_guest": 0.3}, "lowest_empty_level": {"over_the_film's_valence_edge_eV": 3.3, "share_on_the_guest": 0.58}, "atoms_within_3.6_Å_of_the_guest_xyz": "H 0.08 0.37 1.46; H -1.03 -1.10 0.24; N 0.62 0.18 -1.95; Si -2.20 0.00 -0.33; H 1.98 -1.68 -0.12; Si 1.35 1.85 -1.72; H 1.89 -0.35 2.19; C 0.06 2.90 -1.05; N -2.51 1.76 -0.36; C -2.22 -0.72 -2.04; Si -0.87 0.05 -3.04; C 2.83 -1.26 -0.68; Si 2.08 -0.74 -2.29; H -0.43 0.92 3.14; H -1.42 -0.93 2.84; H -2.08 -1.80 -1.90; Si 3.38 0.27 0.29; C 2.87 1.90 -0.62; Si -1.69 2.62 -1.67; N -1.02 2.95 1.68"}, "cell 3": {"from_its_crystal_eV": 2.59, "charge_correction_in_that_eV": 0.34, "film's_bonds_changed": {"broken": {"Si–C": 1, "C–H": 1}, "made": {"Si–H": 1}}, "neighbours_Å": "H 1.55, C 2.04, C 2.05", "guest's_Bader_charge_e": 0.28, "cell's_moment_μB": 1.0, "guest's_Hirshfeld_moment_μB": 0.79, "highest_filled_level": {"over_the_film's_valence_edge_eV": 1.93, "share_on_the_guest": 0.73}, "lowest_empty_level": {"over_the_film's_valence_edge_eV": 3.69, "share_on_the_guest": 0.63}, "atoms_within_3.6_Å_of_the_guest_xyz": "H -0.64 -1.33 -0.48; C 1.09 1.70 -0.33; C -0.79 -0.11 1.89; Si -1.93 -0.35 -0.98; H 0.22 -0.35 2.26; H 1.56 1.87 0.65; Si -0.54 2.60 -0.30; C -1.95 1.57 -1.25; H 2.81 -0.52 0.53; Si -1.20 1.55 2.62; Si -1.80 -1.60 2.29; H -1.94 -2.57 1.17; N -3.39 -0.98 -0.19; C -2.09 -1.15 -2.65; C -1.04 3.06 1.53"}, "cell 4": {"charge_correction_in_that_eV": 0.35, "film's_bonds_changed": {"broken": {"Si–C": 2}}, "neighbours_Å": "C 2.01, Si 2.18, C 2.29, Si 2.30", "guest's_Bader_charge_e": 0.02, "cell's_moment_μB": 1.0, "guest's_Hirshfeld_moment_μB": 0.72, "highest_filled_level": {"over_the_film's_valence_edge_eV": 2.18, "share_on_the_guest": 0.89}, "lowest_empty_level": {"over_the_film's_valence_edge_eV": 3.35, "share_on_the_guest": 0.62}, "atoms_within_3.6_Å_of_the_guest_xyz": "C 1.05 -1.11 1.31; Si 1.90 -0.19 -1.05; H 0.11 -1.63 1.56; C 0.72 0.69 -2.07; Si -1.70 1.56 0.04; N 1.52 1.75 1.75; Si 1.69 0.18 2.51; Si 0.58 2.50 -1.81; C 3.22 0.80 -0.18; H -2.17 2.13 1.36; H -0.07 -3.01 -1.49; C -0.89 3.16 -0.85; Si 2.50 2.35 0.44; H 1.00 2.42 2.29; N 2.60 -1.57 -1.86; Si 2.30 -2.49 1.11; H -3.09 0.49 -1.72"}}}, "0": {"mean_from_its_crystal_eV": {"r²SCAN": 1.31, "r²SCAN+rVV10": 1.31, "PBEsol": 1.24}, "mean_from_the_free_atom_eV": {"r²SCAN": -3.28, "r²SCAN+rVV10": -3.54, "PBEsol": -4.22, "HSE06": -2.32, "DD-PBE0": -2.06}, "r²SCAN_lowest_sites": {"cell 1": {"from_its_crystal_eV": 1.47, "film's_bonds_changed": "none", "neighbours_Å": "H 1.46, N 1.91, Si 2.11", "guest's_Bader_charge_e": -0.19, "cell's_moment_μB": 0, "highest_filled_level": {"over_the_film's_valence_edge_eV": 1.12, "share_on_the_guest": 0.88}, "lowest_empty_level": {"over_the_film's_valence_edge_eV": 3.49, "share_on_the_guest": 0.27}, "atoms_within_3.6_Å_of_the_guest_xyz": "H 0.55 0.77 -1.11; N -0.45 -0.95 1.60; Si -0.58 -0.38 -1.99; H 0.07 2.17 0.78; Si -0.84 -2.65 1.00; H 0.43 -1.26 -2.68; Si -2.05 -0.28 2.19; Si 0.88 -0.89 2.81; N -3.01 0.04 0.72; H 0.57 -2.99 -1.09; C -2.18 -1.44 -1.92; H 2.85 -0.57 1.50; C -0.06 2.93 1.57; H 1.02 0.55 3.17; N -0.93 0.87 -3.18; C -0.33 -3.39 -0.64; Si -3.20 -1.34 -0.36; H -0.77 1.83 -2.90"}, "cell 2": {"from_its_crystal_eV": 1.46, "film's_bonds_changed": {"broken": {"Si–H": 1}}, "neighbours_Å": "H 1.46, N 1.89, Si 2.16", "guest's_Bader_charge_e": -0.1, "cell's_moment_μB": 0, "highest_filled_level": {"over_the_film's_valence_edge_eV": 1.0, "share_on_the_guest": 0.84}, "lowest_empty_level": {"over_the_film's_valence_edge_eV": 3.27, "share_on_the_guest": 0.35}, "atoms_within_3.6_Å_of_the_guest_xyz": "H 0.09 -1.45 -0.10; N 0.08 1.88 0.14; Si -1.66 -0.82 1.12; H -0.36 2.23 0.99; Si -1.11 1.95 -1.28; H 1.57 -0.60 2.04; H 2.61 -1.01 -0.44; N 1.83 1.39 -1.73; Si 1.81 2.26 -0.18; H -2.23 -0.18 -1.91; H -0.81 0.07 -2.91; C -1.67 0.58 -2.46; H 0.04 0.96 3.00; C -2.34 -2.38 0.26; C -1.13 -1.44 2.85; N -3.06 0.31 1.42; H -0.29 -2.12 2.65; H -1.49 -3.06 0.21; H -2.63 -2.13 -0.76; H 2.72 0.96 -1.94"}, "cell 3": {"from_its_crystal_eV": 1.26, "film's_bonds_changed": {"broken": {"Si–H": 1, "Si–N": 1}, "made": {"N–H": 1}}, "neighbours_Å": "H 1.87, N 1.98, Si 2.14, Si 2.19", "guest's_Bader_charge_e": -0.47, "cell's_moment_μB": 0, "highest_filled_level": {"over_the_film's_valence_edge_eV": 1.24, "share_on_the_guest": 0.83}, "lowest_empty_level": {"over_the_film's_valence_edge_eV": 3.7, "share_on_the_guest": 0.28}, "atoms_within_3.6_Å_of_the_guest_xyz": "H 1.71 0.66 -0.42; N -0.31 0.13 -1.95; Si -1.57 -0.95 1.09; Si -0.13 0.81 2.03; H 2.16 -0.96 0.27; H 0.23 0.97 -2.18; C 2.44 0.09 0.21; H 0.18 -0.62 -2.43; H 1.17 -2.21 -1.52; N -1.70 0.20 2.47; H -1.13 -2.29 1.64; N -0.08 2.57 1.86; Si -1.99 0.30 -2.58; N 1.28 0.45 3.03; Si 2.63 0.74 1.96; H 1.27 3.13 -0.35; N -3.07 -1.51 0.35; H -0.97 2.95 1.53; N -3.27 0.39 -1.45"}, "cell 4": {"from_its_crystal_eV": 1.05, "film's_bonds_changed": {"broken": {"Si–C": 1}}, "neighbours_Å": "C 1.91, H 1.96, Si 2.10", "guest's_Bader_charge_e": -0.11, "cell's_moment_μB": 0, "highest_filled_level": {"over_the_film's_valence_edge_eV": 0.82, "share_on_the_guest": 0.84}, "lowest_empty_level": {"over_the_film's_valence_edge_eV": 2.74, "share_on_the_guest": 0.33}, "atoms_within_3.6_Å_of_the_guest_xyz": "C 1.85 0.34 -0.33; H -1.92 0.25 -0.26; Si -0.50 1.42 1.47; C -2.16 0.68 0.75; H -0.38 -0.04 -2.47; Si 1.79 2.22 -0.16; Si 2.08 0.12 -2.23; C 0.41 0.49 -3.03; C 0.34 2.98 0.80; Si 3.01 -0.57 0.82; H -0.50 1.32 2.96; H 1.40 -1.58 2.54; H 0.46 -3.00 -1.53; H 1.11 -3.25 0.08; N -1.08 2.85 -1.88"}}}, "+1": {"mean_from_its_crystal_eV": {"r²SCAN": 2.32, "r²SCAN+rVV10": 2.26, "PBEsol": 2.31}, "mean_from_the_free_atom_eV": {"r²SCAN": -2.27, "r²SCAN+rVV10": -2.59, "PBEsol": -3.15, "HSE06": -1.84, "DD-PBE0": -1.76}, "r²SCAN_lowest_sites": {"cell 1": {"from_its_crystal_eV": 2.32, "charge_correction_in_that_eV": 0.28, "film's_bonds_changed": "none", "neighbours_Å": "H 1.56, N 2.01, N 2.29, C 2.36, Si 2.68", "guest's_Bader_charge_e": 0.5, "cell's_moment_μB": 1.0, "guest's_Hirshfeld_moment_μB": 0.81, "highest_filled_level": {"over_the_film's_valence_edge_eV": -0.19, "share_on_the_guest": 0.84}, "lowest_empty_level": {"over_the_film's_valence_edge_eV": 1.49, "share_on_the_guest": 0.68}, "atoms_within_3.6_Å_of_the_guest_xyz": "H 0.11 1.33 0.81; N 0.28 -1.11 -1.65; Si -1.51 1.37 0.96; N 2.22 -0.54 -0.04; C -2.19 -0.50 0.72; H 2.42 0.08 -0.83; Si 1.49 -1.98 -0.69; Si -1.23 -2.25 0.78; H -1.18 1.76 -2.10; C 0.51 -2.99 0.48; H 1.01 1.19 -2.67; Si -1.15 -2.08 -2.09; H 0.01 -0.19 3.18; Si 0.84 -0.22 -3.13; N -2.12 2.66 -0.02; N -1.48 1.79 2.62; Si -3.36 -0.65 -0.80; H 2.14 -0.81 2.74; H 2.26 1.59 2.28; H 0.18 3.44 -1.01"}, "cell 2": {"from_its_crystal_eV": 2.21, "charge_correction_in_that_eV": 0.29, "film's_bonds_changed": {"broken": {"Si–C": 1}, "made": {"Si–N": 1}}, "neighbours_Å": "C 1.97, N 2.08, N 2.14, Si 2.47", "guest's_Bader_charge_e": 0.51, "cell's_moment_μB": 1.0, "guest's_Hirshfeld_moment_μB": 0.85, "highest_filled_level": {"over_the_film's_valence_edge_eV": 0.51, "share_on_the_guest": 0.81}, "lowest_empty_level": {"over_the_film's_valence_edge_eV": 2.22, "share_on_the_guest": 0.7}, "atoms_within_3.6_Å_of_the_guest_xyz": "C -0.94 1.41 1.01; N -1.57 -1.35 0.04; N 0.71 -1.03 -1.74; Si -0.41 -2.23 -0.98; Si -1.68 1.88 -0.61; H 2.02 1.51 -0.85; Si 0.44 0.63 -2.55; H 0.54 -1.54 2.12; N -1.09 1.31 -2.19; H 1.67 1.98 1.27; Si 0.34 2.25 1.90; Si -1.79 -1.58 1.77; C 1.98 1.57 -1.94; C -0.28 -1.56 2.84; Si -3.12 -0.72 -0.63; Si -2.64 1.12 1.65; N 0.23 -3.41 0.15; C -3.33 1.07 -0.13; H 3.09 -1.80 -0.29"}, "cell 3": {"from_its_crystal_eV": 2.47, "charge_correction_in_that_eV": 0.33, "film's_bonds_changed": {"broken": {"Si–H": 1, "Si–N": 1}, "made": {"N–H": 1}}, "neighbours_Å": "H 1.89, N 2.00, Si 2.23, Si 2.31", "guest's_Bader_charge_e": -0.06, "cell's_moment_μB": 1.0, "guest's_Hirshfeld_moment_μB": 0.85, "lowest_empty_level": {"over_the_film's_valence_edge_eV": 0.59, "share_on_the_guest": 0.73}, "atoms_within_3.6_Å_of_the_guest_xyz": "H 1.57 0.91 -0.51; N -0.55 0.49 -1.86; H 2.07 -0.72 0.17; Si -1.79 -0.75 1.09; C 2.27 0.36 0.14; Si -0.33 1.12 2.00; H -0.11 1.40 -1.97; H 0.02 -0.14 -2.44; H 0.93 -1.96 -1.67; H -1.32 -2.06 1.67; N -1.89 0.49 2.36; N 1.08 0.74 2.95; N -0.27 2.81 1.63; Si 2.46 1.04 1.90; N -3.23 -1.26 0.27; Si -2.22 0.61 -2.61; H -1.78 -2.95 -0.93"}, "cell 4": {"from_its_crystal_eV": 2.26, "charge_correction_in_that_eV": 0.3, "film's_bonds_changed": "none", "neighbours_Å": "H 1.67, H 1.69, N 2.12, N 2.23", "guest's_Bader_charge_e": 0.53, "cell's_moment_μB": 1.0, "guest's_Hirshfeld_moment_μB": 0.81, "highest_filled_level": {"over_the_film's_valence_edge_eV": 0.04, "share_on_the_guest": 0.79}, "lowest_empty_level": {"over_the_film's_valence_edge_eV": 1.97, "share_on_the_guest": 0.67}, "atoms_within_3.6_Å_of_the_guest_xyz": "H 0.92 1.28 0.54; H -1.01 1.17 -0.68; N -1.40 -1.30 -0.91; N -0.32 -1.56 1.55; Si -2.23 0.21 -0.21; H 1.31 0.79 -1.97; Si 1.55 0.99 1.96; Si -1.18 -2.56 0.33; N 2.05 -1.99 -0.50; Si -1.16 -0.40 2.71; C -2.54 0.52 1.70; Si 1.36 -1.95 2.11; H 3.05 -0.43 0.83; C 2.59 -0.51 1.80; C 2.29 0.39 -2.24; Si -0.92 -1.67 -2.64; C 0.32 0.67 3.25; H 2.89 -1.79 0.03; Si 2.29 -1.46 -2.12; H 3.03 0.85 -1.58"}}}, "+2": {"mean_from_its_crystal_eV": {"r²SCAN": 4.11, "r²SCAN+rVV10": 4.01, "PBEsol": 4.07}, "mean_from_the_free_atom_eV": {"r²SCAN": -0.48, "r²SCAN+rVV10": -0.83, "PBEsol": -1.39, "HSE06": -0.17, "DD-PBE0": -0.14}, "r²SCAN_lowest_sites": {"cell 1": {"from_its_crystal_eV": 4.26, "charge_correction_in_that_eV": 1.2, "film's_bonds_changed": "none", "neighbours_Å": "N 2.06, N 2.07, N 2.12, N 2.14, N 2.44", "guest's_Bader_charge_e": 1.03, "cell's_moment_μB": 2.0, "guest's_Hirshfeld_moment_μB": 1.52, "lowest_empty_level": {"over_the_film's_valence_edge_eV": -0.11, "share_on_the_guest": 0.73}, "atoms_within_3.6_Å_of_the_guest_xyz": "N 1.43 1.11 -0.97; N 0.77 -0.83 1.73; N 1.21 -1.49 -0.90; N -1.99 -0.77 0.07; N -0.50 -0.14 -2.38; H -0.10 1.73 1.84; Si 0.94 -2.30 0.63; H -2.53 -0.08 0.59; Si -2.09 -0.04 -1.61; Si 2.57 -0.27 -0.89; H 1.87 1.97 -0.64; Si 0.58 1.25 -2.54; H -1.76 2.23 -0.56; Si 0.35 -1.71 -2.45; H 0.98 2.92 1.05; C -2.49 1.73 -1.20; Si -2.12 -2.28 1.13; Si 2.40 -0.32 2.30; C 0.47 2.66 1.98; C -0.64 -3.29 0.56; Si -0.18 -1.44 3.14; C 3.42 -0.42 0.73; H -0.18 2.50 -2.57"}, "cell 2": {"from_its_crystal_eV": 4.06, "charge_correction_in_that_eV": 1.19, "film's_bonds_changed": {"broken": {"Si–C": 1}, "made": {"Si–N": 1}}, "neighbours_Å": "H 1.63, C 1.89, N 2.03, N 2.40", "guest's_Bader_charge_e": 0.62, "cell's_moment_μB": 0, "highest_filled_level": {"over_the_film's_valence_edge_eV": -1.14, "share_on_the_guest": 0.77}, "lowest_empty_level": {"over_the_film's_valence_edge_eV": 0.42, "share_on_the_guest": 0.46}}, "cell 3": {"from_its_crystal_eV": 4.06, "charge_correction_in_that_eV": 1.17, "film's_bonds_changed": {"broken": {"Si–N": 1}, "made": {"Si–N": 2}}, "neighbours_Å": "H 1.51, N 1.89, N 1.98, N 2.07, Si 2.39", "guest's_Bader_charge_e": 0.75, "cell's_moment_μB": 0, "highest_filled_level": {"over_the_film's_valence_edge_eV": -1.21, "share_on_the_guest": 0.52}, "lowest_empty_level": {"over_the_film's_valence_edge_eV": 0.62, "share_on_the_guest": 0.51}, "atoms_within_3.6_Å_of_the_guest_xyz": "H 1.36 0.64 0.05; N -0.17 0.51 1.81; N 0.40 -0.50 -1.88; N -1.52 -1.35 -0.39; Si -0.16 -2.06 -1.21; Si 1.31 1.23 1.62; H 1.39 -0.47 -2.09; H -1.83 -1.89 0.42; H 0.87 -2.64 -0.33; N -2.03 0.57 -2.14; Si -1.62 0.79 2.67; Si -0.68 0.36 -3.15; Si -2.90 -0.68 -1.40; H 3.09 0.78 -0.98; N -2.86 -0.23 1.83; N 1.46 2.90 1.26; H 0.59 3.32 0.96; H -0.55 -2.10 2.86; H -2.45 1.49 -2.16"}, "cell 4": {"from_its_crystal_eV": 4.07, "charge_correction_in_that_eV": 1.22, "film's_bonds_changed": "none", "neighbours_Å": "H 1.80, H 1.88, N 2.09, N 2.12, N 2.14", "guest's_Bader_charge_e": 0.99, "cell's_moment_μB": 2.0, "guest's_Hirshfeld_moment_μB": 1.46, "lowest_empty_level": {"over_the_film's_valence_edge_eV": -0.23, "share_on_the_guest": 0.71}, "atoms_within_3.6_Å_of_the_guest_xyz": "H 0.70 1.50 0.69; H -1.24 1.39 -0.28; N -1.69 -0.95 -0.77; N -0.61 -1.17 1.66; N 1.51 -1.47 -0.35; H 0.80 1.20 -1.83; Si -2.53 0.55 -0.05; H 2.30 -1.19 0.21; Si -1.53 -2.22 0.49; Si 1.30 1.36 2.13; C 1.80 0.82 -2.10; Si 1.89 -1.04 -2.02; Si 1.07 -1.58 2.30; H 2.85 -0.07 1.03; C 2.33 -0.15 1.98; Si -1.28 -1.32 -2.55; H 2.52 1.32 -1.46; Si -1.46 -0.01 2.87; Si 1.23 -3.20 0.10; C -2.81 0.89 1.83; C 0.54 -1.94 -2.84; N -0.49 -3.45 -0.07; C 0.03 1.05 3.38"}}}, "+3": {"mean_from_its_crystal_eV": {"r²SCAN": 7.23, "r²SCAN+rVV10": 7.08, "PBEsol": 6.99}, "mean_from_the_free_atom_eV": {"r²SCAN": 2.64, "r²SCAN+rVV10": 2.24, "PBEsol": 1.53, "HSE06": 2.97, "DD-PBE0": 3.18}, "r²SCAN_lowest_sites": {"cell 1": {"from_its_crystal_eV": 7.5, "charge_correction_in_that_eV": 2.37, "film's_bonds_changed": "none", "neighbours_Å": "N 2.06, N 2.07, N 2.13, N 2.14, N 2.44", "guest's_Bader_charge_e": 1.04, "cell's_moment_μB": 1.0, "guest's_Hirshfeld_moment_μB": 1.52, "atoms_within_3.6_Å_of_the_guest_xyz": "N 1.43 1.11 -0.97; N 0.77 -0.84 1.72; N 1.22 -1.49 -0.90; N -2.00 -0.78 0.07; N -0.50 -0.15 -2.38; H -0.11 1.72 1.85; Si 0.95 -2.30 0.62; H -2.54 -0.08 0.60; Si -2.09 -0.04 -1.60; Si 2.57 -0.26 -0.89; H 1.85 1.98 -0.64; Si 0.57 1.24 -2.55; H -1.75 2.24 -0.55; Si 0.35 -1.71 -2.44; H 0.97 2.91 1.05; C -2.48 1.74 -1.19; Si -2.12 -2.28 1.12; C 0.46 2.65 1.98; Si 2.40 -0.32 2.30; C -0.64 -3.30 0.56; Si -0.19 -1.44 3.13; C 3.42 -0.42 0.73; H -0.19 2.49 -2.58"}, "cell 2": {"from_its_crystal_eV": 6.72, "charge_correction_in_that_eV": 2.61, "film's_bonds_changed": {"broken": {"Si–H": 1, "Si–C": 1}, "made": {"Si–N": 1, "C–H": 1}}, "neighbours_Å": "H 1.72, N 2.02, N 2.10, Si 2.55", "guest's_Bader_charge_e": 0.59, "cell's_moment_μB": 1.0, "guest's_Hirshfeld_moment_μB": 0.86, "highest_filled_level": {"over_the_film's_valence_edge_eV": -1.64, "share_on_the_guest": 0.77}, "lowest_empty_level": {"over_the_film's_valence_edge_eV": 0.12, "share_on_the_guest": 0.7}, "atoms_within_3.6_Å_of_the_guest_xyz": "H -0.51 0.38 1.59; N 0.63 -1.08 -1.59; C -0.96 1.36 1.24; N -1.60 -1.34 0.21; H 1.96 1.31 -0.63; Si -0.49 -2.29 -0.84; Si 0.39 0.59 -2.44; Si -1.75 1.79 -0.47; N -1.15 1.25 -2.02; H 0.46 -1.61 2.29; C 1.90 1.49 -1.72; Si -1.89 -1.65 1.94; Si -3.19 -0.77 -0.47; Si -0.13 2.44 2.37; C -0.37 -1.58 3.01; N 0.17 -3.43 0.30; Si -2.82 1.07 1.83; C -3.38 1.04 0.04; H 3.05 -1.89 -0.12"}, "cell 3": {"from_its_crystal_eV": 7.4, "charge_correction_in_that_eV": 2.5, "film's_bonds_changed": {"broken": {"Si–N": 1}, "made": {"Si–N": 2}}, "neighbours_Å": "H 1.50, N 1.86, N 1.98, N 2.09", "guest's_Bader_charge_e": 0.88, "cell's_moment_μB": 1.0, "guest's_Hirshfeld_moment_μB": 0.37}, "cell 4": {"from_its_crystal_eV": 7.3, "charge_correction_in_that_eV": 2.36, "film's_bonds_changed": "none", "neighbours_Å": "H 1.81, H 1.86, N 2.09, N 2.12, N 2.15", "guest's_Bader_charge_e": 1.0, "cell's_moment_μB": 1.0, "guest's_Hirshfeld_moment_μB": 1.46, "atoms_within_3.6_Å_of_the_guest_xyz": "H 0.72 1.51 0.70; H -1.23 1.37 -0.26; N -1.69 -0.96 -0.77; N -0.61 -1.17 1.66; N 1.51 -1.48 -0.35; H 0.76 1.20 -1.78; Si -2.53 0.54 -0.05; H 2.32 -1.20 0.20; Si -1.52 -2.23 0.49; C 1.76 0.82 -2.08; Si 1.32 1.36 2.13; Si 1.88 -1.04 -2.01; Si 1.07 -1.58 2.29; H 2.87 -0.09 1.04; C 2.34 -0.16 1.99; Si -1.28 -1.33 -2.55; H 2.50 1.32 -1.45; Si -1.45 -0.02 2.87; Si 1.23 -3.21 0.10; C -2.81 0.88 1.84; C 0.54 -1.96 -2.83; N -0.48 -3.46 -0.06; C 0.04 1.04 3.38"}}}}, "doubts": ["Some of these results are doubtful; see the notes after them."], "notes_on_the_results": {"doubts": ["At charge −1, the cells' sites rank quite differently in DD-PBE0 than in r²SCAN, so the mean there is probably too high, and its levels unsure.", "At charge +1 in cell 4, the film ends 0.07 eV lower in r²SCAN once the guest is taken out again, and that gain isn't counted.", "At charge +2 in cell 4, the film ends 0.07 eV lower in r²SCAN once the guest is taken out again, and that gain isn't counted.", "At charge +2, the cells' sites rank quite differently in PBEsol and DD-PBE0 than in r²SCAN, so the mean there is probably too high, and its levels unsure.", "At charge +3 in cell 1, in r²SCAN, r²SCAN+rVV10, PBEsol, HSE06 and DD-PBE0, a hole lies in the film, or in a new bond between its anions.", "At charge +3 in cell 1, the program questions the state or energy in HSE06 and DD-PBE0 (gap_may_close).", "At charge +3 in cell 4, in r²SCAN, r²SCAN+rVV10, PBEsol, HSE06 and DD-PBE0, a hole lies in the film, or in a new bond between its anions.", "At charge +3 in cell 4, the film ends 0.07 eV lower in r²SCAN once the guest is taken out again, and that gain isn't counted.", "At charge +3, the cells' sites rank quite differently in PBEsol, HSE06 and DD-PBE0 than in r²SCAN, so the mean there is probably too high, and its levels unsure."]}, "run_times": ["the guest's starting places, by geometry alone, 4 runs: 17 to 21 s each on 4 vCPUs (AMD EPYC).", "relaxations with a learned potential, and not DFT, 40 runs (141 atoms): 3 to 34 s each on one shared H100.", "relaxations at each charge, in r²SCAN at the searches' cutoff, in our DFT code, 4 runs (141 atoms): 3,111 to 6,445 s each on 16 vCPUs (Intel Xeon, Intel Xeon 6975P-C).", "single points in r²SCAN, then r²SCAN+rVV10, then PBEsol, with the search for lower states, in our DFT code, 24 runs (140 to 141 atoms): 51 to 574 s each on 8 vCPUs (AMD EPYC, Intel Xeon, Intel Xeon Platinum 8488C).", "single points in HSE06, then DD-PBE0, with the search for lower states, in our DFT code, 4 runs (140 atoms): 12 to 20 s each on one H200.", "single points in HSE06, then DD-PBE0, with the search for lower states, in our DFT code, 13 runs (141 atoms): 324 to 1,405 s each on 16 vCPUs (AMD EPYC, Intel Xeon).", "relaxations of the film with the guest taken out, in r²SCAN at the searches' cutoff, in our DFT code, 4 runs (140 atoms): 294 to 332 s each on 4 vCPUs (AMD EPYC, Intel Xeon).", "relaxations at each charge, in r²SCAN at the searches' cutoff, in our DFT code, 2 runs (141 atoms): 733 to 1,458 s each on 4 vCPUs (AMD EPYC, Intel Xeon).", "single points in HSE06, then DD-PBE0, with the search for lower states, in our DFT code, 7 runs (141 atoms): 28 to 71 s each on one H100.", "single points in r²SCAN, with the search for lower states, in our DFT code, 3 runs (140 atoms): 100 to 327 s each on 8 vCPUs (AMD EPYC, Intel Xeon 6975P-C).", "the free atom in r²SCAN, in our DFT code (1 atoms): 366 s on 8 vCPUs (AMD EPYC).", "the free atom in r²SCAN+rVV10, in our DFT code (1 atoms): 402 s on 8 vCPUs (AMD EPYC).", "the free atom in PBEsol, in our DFT code (1 atoms): 344 s on 8 vCPUs (AMD EPYC).", "the free atom in HSE06, in our DFT code (1 atoms): 171 s on 8 vCPUs (AMD EPYC).", "the free atom in DD-PBE0, in our DFT code (1 atoms): 151 s on 8 vCPUs (AMD EPYC).", "the guest's own crystal, relaxed in r²SCAN, in our DFT code (1 atoms): 9 s on 8 vCPUs (AMD EPYC).", "the guest's own crystal, relaxed in r²SCAN+rVV10, in our DFT code (1 atoms): 8 s on 8 vCPUs (AMD EPYC).", "the guest's own crystal, relaxed in PBEsol, in our DFT code (1 atoms): 8 s on 8 vCPUs (AMD EPYC)."]}